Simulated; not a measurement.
{"formula": "(HCl)2(SeCl4)", "space_group": "C2/c", "property": "spin–orbit splittings at the band edges", "method": {"name": "r²SCAN with spin–orbit coupling", "program": "dft", "known_error": "In our tests on 11 semiconductors with no atom heavier than tellurium, r²SCAN's split-off energies were typically 5% under the measured ones (in Carrier and Wei, arXiv:cond-mat/0403409), while its gaps are usually too narrow, and its spin splittings have had only one test against measurement (Sakano et al., arXiv:1205.3005)."}, "notes": ["The bands, and so the gap, were made self-consistent with spin–orbit coupling, with no atom moved.", "The crystal has an inversion, which with time reversal keeps every level twofold, so no band's spins are split.", "Coordinates of k are in the reciprocal axes of the conventional cell.", "The remaining notes are on the crystal's structure and ground state.", "In a crystal of molecules, the gap in r²SCAN+rVV10 was typically 35 to 45% narrower than by G₀W₀ in our tests."], "values": {"r²SCAN_gap_without_the_coupling_eV": 3.13, "r²SCAN_gap_with_the_coupling_eV": 3.07, "valence_top_at": "near k = (0, 0.83, 0)", "conduction_bottom_at": "Γ", "valence_spin_splitting_meV": 0, "valence_spin_splitting_coefficient_α_eV_Å": 0, "conduction_spin_splitting_meV": 0, "conduction_spin_splitting_coefficient_α_eV_Å": 0}, "structure": {"cell": {"a": 12.533, "b": 11.156, "c": 6.068, "beta": 102.71}, "sites": [["H", "8f", 0.1308, 0.018, 0.3193], ["Se", "4e", 0, 0.6058, 0.25], ["Cl", "8f", 0.1078, 0.2636, 0.6409], ["Cl", "8f", 0.12, 0.4162, 0.1192], ["Cl", "8f", 0.1306, 0.0882, 0.1486]], "relaxed_in": "r²SCAN+rVV10", "starting_structure": "a calculated one from the Alexandria database"}, "ground_state": {"method": "r²SCAN+rVV10", "program": "dft", "energy_above_hull_meV_per_atom": 25, "magnetic_order": "none"}, "notes_on_the_results": {"notes": ["Without the coupling, the conduction edge at Γ has three levels within 363 meV. With it, the second pair of levels there lies 330 meV higher than the first, and the third 453 meV higher. The closest fit to one threefold level has a split-off energy of 244 meV. That doesn't count as a value, since levels so far apart may be unrelated, and fit by chance.", "Without the coupling, the valence edge isn't a threefold level that lies clear of the other bands, so it gets no split-off energy."]}, "run_times": {"this_property": ["r²SCAN single point (18 atoms, 24 k-points): 7 s on 4 vCPUs (Intel Xeon).", "r²SCAN single point (18 atoms, 90 k-points): 11 s on 16 vCPUs (Intel Xeon).", "r²SCAN single point with band energies, 2 runs (18 atoms, 24 k-points): 10 s (bands at 30 k-points) and 11 s (bands at 81 k-points) on 16 vCPUs (Intel Xeon).", "r²SCAN+SOC single point with band energies (18 atoms, 24 k-points, with a search for the band edges over many further k-points): 21 s on 16 vCPUs (Intel Xeon).", "Together these used 15 vCPU-minutes."]}}